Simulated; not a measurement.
{"formula": "TlCl", "space_group": "Pm-3m", "property": "the optical frequencies, with the atoms that move in each", "method": {"name": "lattice dynamics at Γ, starting from the crystal as relaxed in r²SCAN0", "program": "our DFT code", "run_in": "r²SCAN0", "as_run": ["Our DFT code calculated the vibrations at Γ by perturbation theory in r²SCAN0, for the relaxed crystal."], "in_general": "The harmonic frequencies at the zone centre of the primitive cell are calculated in the ground state's own method and magnetic order, for a metal or an insulator. They leave out the longitudinal shift, anharmonicity and the rest of the zone, so they can't show that a crystal is stable. Against 15 or more crystals' measurements, r²SCAN's and HSE06's highest frequency was typically 2 or 3% off, more if soft. Our DFT code gives the force constants, or VASP the forces on displaced atoms, from which our own scripts take them. The scripts impose the crystal's symmetry and the acoustic sum rule, and find the modes."}, "notes": ["Our DFT code calculated the vibrations at Γ by perturbation theory in r²SCAN0, for the relaxed crystal."], "structure": {"cell": {"a": 3.841}, "sites": [["Tl", "1a", 0, 0, 0], ["Cl", "1b", 0.5, 0.5, 0.5]], "relaxed_in": "r²SCAN0", "starting_structure": "a measured one from the Crystallography Open Database"}, "values": {"lowest_optical_vibration_at_Γ_in_cm⁻¹": 43, "highest_vibration_at_Γ_without_the_longitudinal_shift_in_cm⁻¹": 43}, "notes_on_the_results": {"notes": ["Optical vibrations at Γ in cm⁻¹: 43 (×3). Its kinetic energy is 85% Cl and 15% Tl. In a polar crystal these are the transverse frequencies.", "Each element's frequency in cm⁻¹, if one of its atoms moved in every primitive cell, all in step, with the other atoms held, as a root mean square over sites and directions: Tl 17 and Cl 40. That leaves out the forces between an atom and its own copies, the nearest 3.8 Å away, so an atom that moved alone could be far faster. The root mean square of all the frequencies at Γ, with the three acoustic ones as zero, is 31 cm⁻¹."]}, "run_times": {"this_calculation": ["Our DFT code, r²SCAN0 DFPT Γ-point phonons with their ground state (2 atoms, 256 k-points): 33 s on 16 vCPUs (Intel Xeon)."]}}